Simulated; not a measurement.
{"formula": "Tb2Ti2O5S2", "space_group": "I4/mmm", "property": "point defect", "of": {"defect": "Zr on Tb's site"}, "method": {"name": "HSE06 supercell at one k-point, with the atoms held where r²SCAN left them after a search in PBEsol, and corrected for its size", "program": "VASP 6.6.1, with our DFT code for the band gap and the permittivities, and pydefect 0.10.1 for the correction"}, "notes": ["Charges from +1 to −1 were calculated, in a supercell of 99 atoms whose images lie 11.3 Å apart. There, at one mean-value k-point, away from Γ, VASP relaxed ten defect structures with PBEsol, and then, with r²SCAN, the best at each charge that the defect held. A relaxation stops, often at its first step in the second functional, once it is predicted to gain under 4 meV more in the first or 8 meV in the second, and that gain is counted. One that runs out of steps may have up to 50 meV left. The size correction (after Kumagai and Oba) uses a static permittivity of 24 to 42 by axis.", "Only the nearest neighbours are listed, so longer bonds may be left out.", "A shallow level's depth isn't the hybrid's own, since the model takes its mass and permittivity from the study in r²SCAN.", "The remaining notes are on the crystal's structure and ground state.", "Tb is calculated as trivalent, with its 4f electrons held in the core, so their moment and levels are left out. Its PAW file is pslibrary's, regenerated with an added f projector that was set by agreement with VASP.", "Tb's filled 4f level can really lie above the anions' bands, and narrow the gap greatly."], "caution": "Some of these results are doubtful; see the notes after them.", "values": {"host_band_gap_eV": 1.89, "stable_charges": [1, 0], "transition_levels": [{"charges": "+1/0", "above_valence_band_eV": 1.89, "below_conduction_band_eV": 0.0, "kind": "shallow donor"}]}, "structure": {"cell": {"a": 3.778, "c": 22.951}, "sites": [["Tb", "4e", 0, 0, 0.3339], ["Ti", "4e", 0, 0, 0.0783], ["O", "2a", 0, 0, 0], ["O", "8g", 0, 0.5, 0.099], ["S", "4e", 0, 0, 0.2046]], "relaxed_in": "r²SCAN", "starting_structure": "a measured one from the Crystallography Open Database"}, "ground_state": {"method": "r²SCAN", "program": "our DFT code", "energy_above_hull_meV_per_atom": 0, "magnetic_order_without_4f_moments": "none"}, "notes_on_the_results": {"notes": ["VASP then ran HSE06 on two of the defect's structures and on the perfect cell, with the atoms held. Those are the states that were stable in r²SCAN or might become so, with any other spin that lay lowest in PBEsol but that neither of the two could hold, and the hybrid hasn't tested any other charge. The valence-band top is the perfect cell's highest level, moved by r²SCAN's step from its k-point to the true top, and the gap of 1.9 eV is HSE06's by our DFT code. The 4f electrons of Tb are held in the core, so any band edge, level or trapping that they would bring is left out.", "As the Fermi level rises through the gap, the defect's charge goes from +1 to 0. (+1/0) is shallow: no deeper state of its electron was found, and a hydrogen-like model with a calculated band mass of 0.88 free-electron masses binds it by under 0.01 eV. No negative state was found to be stable in the gap.", "Counting from the valence-band top, the study from r²SCAN's energies, in the same gap, has (+1/0) shallow, under 0.01 eV from the conduction-band bottom by a hydrogen-like model.", "At a charge of +1, it has 4 O at 2.30 Å and 5 S at 2.74 to 2.92 Å, where Tb had 4 O at 2.44 Å and 5 S at 2.81 to 2.97 Å.", "In HSE06 some of the charge is in a band at a charge of 0, so that state is left out.", "Where Zr has a partly filled d or f shell, its levels are less sure, since its structures and spins come from semilocal functionals, and a hybrid too can misplace such a shell. At a charge of −1 the extra electrons spread widely from each of the search's usual starting structures that settled in PBEsol, whose conduction band lies too low. So four distorted starting structures were relaxed again at a k-point where that band lies 0.49 eV higher. None gave a settled structure with those electrons localised in the gap. A DX centre isn't ruled out.", "These further numbers aren't settled. A state at a charge of 0 isn't counted, since some of the charge is in a band. If it is counted, then by HSE06's own states, at +1 and 0, (+1/0) lies 0.13 eV below the conduction-band bottom. The energy of so spread an electron depends on the cell. At its one k-point, the perfect crystal's lowest empty level lies 0.14 eV above the conduction-band bottom, and the electron gains up to 0.09 eV by exchange with itself.", "The remaining notes are on the crystal's structure and ground state.", "At its size, the gap in r²SCAN is typically 20 to 40% too narrow, by our tests, and can be under half the real one."], "on_the_method": {"known_error": "Twenty donors' levels were 0.13 eV from measured ones on average, but the eight deeper than 0.1 eV were 0.3 off and the worst 1.2."}}, "run_times": {"this_property": ["Our DFT code, r²SCAN single point (11 atoms, 72 k-points): 11 s on 4 vCPUs (AMD EPYC).", "Our DFT code, HSE06 single point with band energies (11 atoms, 147 k-points, bands at 1 k-point): 84 s on 16 vCPUs (AMD EPYC).", "Our DFT code, r²SCAN single point with band energies (11 atoms, 144 k-points, bands at 4 k-points): 11 s on 4 vCPUs (AMD EPYC).", "Our DFT code, r²SCAN DFPT Γ-point phonons, permittivity and Born charges with their ground state (11 atoms, 128 k-points, 512-point k-mesh for the field's response in a reduced basis, 1,536-point k-mesh for the sum of the electric susceptibility): 8.1 min on 16 vCPUs (AMD EPYC).", "pydefect, finite-size charge corrections, 11 runs: 2 to 3 s each on 4 vCPUs (AMD EPYC), summing to 31 s.", "Its runs, timed or not, include those on the perfect crystal, and the semilocal search for the defect's structures."]}}